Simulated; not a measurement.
{"formula": "NaMg3Al6Si6O18(BO3)3(OH)4", "space_group": "R3m", "property": "band gap", "method": {"name": "HSE06, without phonons or spin–orbit coupling, but for the values that name the coupling", "program": "dft"}, "notes": ["Coordinates of k are in the reciprocal axes of the conventional cell."], "structure": {"cell": {"a": 15.968, "c": 7.185}, "sites": [["Na", "3a", 0, 0, 0.0007], ["Mg", "9b", 0.0632, 0.9368, 0.6303], ["Al", "18c", 0.0352, 0.405, 0.3109], ["H", "3a", 0, 0, 0.3476], ["H", "9b", 0.1346, 0.8654, 0.8797], ["Si", "18c", 0.0018, 0.1923, 0.259], ["B", "9b", 0.2233, 0.7767, 0.47], ["O", "3a", 0, 0, 0.4801], ["O", "9b", 0.0925, 0.9075, 0.1688], ["O", "9b", 0.1351, 0.8649, 0.7453], ["O", "9b", 0.2405, 0.7595, 0.8562], ["O", "9b", 0.2716, 0.7284, 0.4459], ["O", "18c", 0.0093, 0.1984, 0.4809], ["O", "18c", 0.0483, 0.3811, 0.8422], ["O", "18c", 0.1228, 0.3952, 0.4809]], "relaxed_in": "r²SCAN", "starting_structure": "a calculated one from the Materials Cloud three-dimensional crystals database, as copied in the data set Massive Atomic Diversity"}, "values": {"band_gap_eV": 6.8, "gap_type": "indirect", "valence_top_at": "zone-boundary point k = (0, 1, 0.5)", "conduction_bottom_at": "Γ", "least_direct_gap_eV": 7.01, "least_direct_gap_at": "Γ", "band_gap_with_spin_orbit_eV": 6.8}, "ground_state": {"method": "r²SCAN", "program": "dft", "energy_above_hull_meV_per_atom": 0, "band_gap_eV": 5.62, "magnetic_order": "none"}, "notes_on_the_results": {"notes": ["Spin–orbit coupling doesn't change the gap in r²SCAN on this structure, and so is taken not to change HSE06's."], "on_the_method": {"known_error": "In our tests on 19 crystals other than halides to which it gave over 6 eV, HSE06 missed the measured gap, mostly an edge of absorption, by 0.65 eV on average, and was usually too narrow."}}, "run_times": {"this_property": ["HSE06 single point with band energies (54 atoms, 3×3×3 k-mesh, bands at 3 k-points): 2.0 min on 16 vCPUs (AMD EPYC).", "r²SCAN+SOC single point with band energies (54 atoms, 28 k-points, with a search for the band edges over many further k-points): 2.1 min on 16 vCPUs (AMD EPYC).", "Together these used 65 vCPU-minutes.", "Of these, the runs added for a study of the band edges with spin–orbit coupling (methods run: r²SCAN+SOC) used 33 vCPU-minutes.", "A calculation may also rest on runs that weren't added for it."]}}